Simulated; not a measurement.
{"formula": "La2MnPd9", "space_group": "P4/mmm", "property": "magnetocrystalline anisotropy and orbital moments", "method": {"name": "r²SCAN with spin–orbit coupling, in the projected form, by second variation, summed by tetrahedra", "program": "dft", "known_error": "On 20 ferromagnetic metals in our tests, given their measured structures and orders, it had the measured easy direction for 16 and the anisotropy constant within a factor of two for 10, but another order can reverse its sign. r²SCAN has no unique form for spins that can tilt. On 60 random magnets with small cells, in the DFT code but with smearing, older PAW data and coarser k-meshes, the spin–orbit part in its multicollinear form, which we trust less, differed from the projected form's by a median of 21%, and had the other sign for 6. In the projected form, second variation came within 10% of self-consistent runs for 56 of the 58 of those that had both."}, "notes": ["These values belong to the calculated collinear order, which may well not be the real one, and another order would have others.", "In the calculated order, spins are opposed in half of the Mn–Mn pairs at 4.16 Å and in all at 5.88 Å. The real crystal's pattern can be another.", "The anisotropy is for 0 K, and includes the dipolar energy. We haven't tested the orbital moments against measurements.", "An element's sites are numbered as they come in the structure.", "The remaining notes are on the crystal's structure and ground state.", "r²SCAN can give a metal moments that are too large, or that the real one lacks, and can choose the wrong order."], "caution": "The crystal's structure or ground state is in some doubt; see the notes after the results.", "structure": {"cell": {"a": 4.158, "c": 12.056}, "sites": [["La", "2g", 0, 0, 0.3217], ["Mn", "1a", 0, 0, 0], ["Pd", "1c", 0.5, 0.5, 0], ["Pd", "2e", 0, 0.5, 0.5], ["Pd", "2h", 0.5, 0.5, 0.3263], ["Pd", "4i", 0, 0.5, 0.1486]], "relaxed_in": "r²SCAN", "starting_structure": "a calculated one from the Alexandria database"}, "values": {"anisotropy_constant_MJ_per_m3": 0.015, "anisotropy_energy_meV_per_magnetic_atom": 0.02, "easy_axis": "c", "hard_axis": "b", "direction_is_clear_of_the_k_point_error": false, "orbital_moments_μB": {"spins along c": {"Mn": 0.016, "Pd4": 0.003}, "spins along a": {"Mn": 0.015, "Pd4": 0.002}}}, "ground_state": {"method": "r²SCAN", "program": "dft", "energy_above_hull_meV_per_atom": 31, "magnetic_order": "antiferromagnetic", "kind_of_order_is_decided_in_this_method": false}, "notes_on_the_results": {"notes": ["Spin–orbit coupling is added to the collinear state by second variation. In r²SCAN the spin moments within atomic spheres are Mn ±4.28; Pd4 ±0.05 and 0.00 μB.", "The easiest direction comes out as c. Spins along a cost 0.0197 meV per magnetic atom more, and along b, the hardest, 0.1863. The barrier between the first two is K = 0.0152 MJ/m³, to within about 0.0155 from the k-points and how they are summed. K is too near its error, so which direction is easier isn't settled. The order has less symmetry than the crystal, and this is for the domain whose spins are reversed by the shortest step along b and kept by that along a.", "In meV per magnetic atom, the energy along a less that along c is made of +0.056 from spin–orbit coupling in second variation with smearing, −0.008 from removing the smearing and −0.028 from the dipolar fields between the atoms (without a sample's shape). Half the change in each element's spin–orbit energy is La +0.011, Mn +0.021, Pd +0.015. That splits what two elements cause together equally between them, and would add up to the first part if second order were exact.", "Orbital moments are means over a site's atoms, projected on orthogonalised (Löwdin) atomic orbitals, in second variation, and positive where parallel to the atom's spin.", "The dipolar part is summed over the spin density of the run without spin–orbit coupling. It leaves out each atom's field on itself, taking an atom to be all the points that lie nearest to it.", "In its projected form, r²SCAN sees the spin density only along the direction that is being tested, so a tilt of the spins away from that direction has no exchange field.", "The finest k-mesh has 1,080 points. The directions' energies are summed on it by tetrahedra, which have no smearing but converge more slowly with the k-mesh. The density, the spin and orbital moments and the elements' shares have a Gaussian smearing of 0.1 eV. The PAW data and the cutoff, of 528 eV, are the defaults of the DFT code.", "The remaining notes are on the crystal's structure and ground state.", "The magnetic order is undecided, since the lowest states are too close to rank with confidence."]}, "run_times": {"this_property": ["r²SCAN single point (24 atoms, 135 k-points, spin-polarised): 27 s on 16 vCPUs (Intel Xeon).", "NumPy and SciPy, dipolar sum over the spin density: 8 s on 16 vCPUs (Intel Xeon).", "r²SCAN single point with force-theorem magnetic anisotropy, continued from the converged state (24 atoms, 135 k-points, 1,080-point k-mesh for the non-self-consistent bands, spin-polarised): 6.3 min on 16 vCPUs (Intel Xeon).", "Together these used 1.8 vCPU-hours."]}}